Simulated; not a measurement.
{"fragment": "CH2C(CH)CH2", "formula": "C4H5", "face": "Ni₂Al₃(10-11)", "about": "Part of a network of reactions for the thermal atomic layer deposition of Ni2Al3 on itself. The slab was cut from the crystal at rev-vdW-DF2's lattice (a = 4.023, c = 4.895 Å), and is 8.5 Å thick, with its lowest 56% of atoms held and Al outermost. In rev-vdW-DF2 it had the lowest surface energy of 27 endings of 9 low-index faces that aren't polar, each in its smallest cell, at chemical potentials midway between those of the film's equilibria with its two neighbouring solids. In rev-vdW-DF2's tests of this slab with Cl, CO and an adatom, a finer k-mesh than the energies' moved an energy of adsorption by up to 0.01 eV (0.9%), a wider cell (where the site was the same) by 0.01 eV (0.9%), and more held layers by 0.04 eV (2.9%), where the percentages are of those energies' mean size.", "method": "Plane-wave PAW DFT. rev-vdW-DF2 made the structures and vibrations, from starts that learned potentials proposed, and r²SCAN+rVV10, optB88-vdW and RPBE are single points on those structures. optB88-vdW is close kin to rev-vdW-DF2, so their agreement shows little, and RPBE has no dispersion, so it binds large fragments too weakly. A star marks what is adsorbed. Each fragment is alone in its cell on a clean face, where a film that grows is crowded and rough. Energies are electronic, with no zero-point energy unless they say so. The slab is Al60Ni30, with its lowest 50 atoms held, in a cell of 1.21 nm² by 25 Å, with a dipole correction. Its k-mesh is 2×2 shifted for structures and 3×3 for energies, which are extrapolated from a Gaussian smearing of 0.2 eV. Each energy had a search for lower electronic states. rev-vdW-DF2's also tested for a magnet, and the other methods have spin only where it found one. Free molecules and solids were relaxed in rev-vdW-DF2 too, in cells and meshes of their own, and each method has one cutoff for them and the slab. Atoms count as bonded within 1.22 times the sum of their covalent radii plus 0.1 Å, and hollows of different stacking aren't told apart. Wavenumbers are with the slab held still, so by the reduced mass the stretch of a bond to one of its atoms is too low, by up to about half where that atom is much the lighter.", "search": "The learned potential PET-MAD relaxed 112 starts, which were made by docking it at random sites. It then tried 64 changes to the lowest. Another learned potential relaxed 144 more starts. DFT relaxed 2 of the proposed structures.", "known_errors": ["Against 9 binding energies of H, O and small molecules on Ru, Rh and Ir, derived from measurements, the mean absolute error was 0.33 eV (29% of the mean size) in rev-vdW-DF2, 0.49 (43%) in r²SCAN+rVV10, 0.33 (29%) in optB88-vdW and 0.29 (25%) in RPBE. In rev-vdW-DF2, all of them were too strong. RPBE's error is mostly that of NH₃ and two alkanes, which it binds too weakly or not at all. In rev-vdW-DF2, 7 differences between them of over 0.2 eV (0.61 on average) were 25% off, and 100% had the right sign. So rev-vdW-DF2 missed our pass mark (0.2 eV and 25%, with differences under 50% off and 85% right in sign). Trends between faces are barely tested. No measured case had a halogen, a precursor or a large ligand, or was on Mo or a compound.", "A random 75 early fragments were searched again, about three times as hard and from another seed. In rev-vdW-DF2 that found a state over 0.1 eV lower (3% of a mean formation energy) in 6 of them, by at most 0.8 eV. The larger ones among them had had about 50 to 65 starts on PET-MAD, where later ones have 112."], "first_starts_that_became_something_else_on_PET-MAD": {"cyclo[C(CH2)CH2CH]*": 5, "cyclo[C(CH)CH2CH2]*": 2}, "formation_energy_eV": {"reaction": "4 CH4(g) → CH2C(CH)CH2* + 5.5 H2(g)", "rev-vdW-DF2": 2.78, "r²SCAN+rVV10": 3.18, "optB88-vdW": 2.68, "RPBE": 4.0, "range": "1.32 eV, 42% of their mean size (0.50 eV without RPBE)", "signs": "agree"}, "in_rev-vdW-DF2": {"bonded": "C to 2 Al; C to 1 Al (×2)", "bonds_to_the_slab_Å": {"C1–Al(s)": [2.04, 2.06], "C4–Al(s)": [2.15], "C7–Al(s)": [2.13]}, "own_bonds_Å": {"C1–H2": 1.1, "C1–C3": 1.49, "C3–C4": 1.42, "C4–H5": 1.1, "C4–H6": 1.1, "C3–C7": 1.44, "C7–H8": 1.09, "C7–H9": 1.1}, "bader_charge_e": -2.17, "bader_charges_e": {"C1": -1.25, "H2": 0.03, "C3": -0.01, "C4": -0.48, "H5": 0.02, "H6": 0.01, "C7": -0.51, "H8": 0.02, "H9": 0.01}, "work_function_eV": {"clean": 3.87, "with_it": 3.82}, "largest_move_of_a_slab_atom_Å": 0.27, "wavenumbers_cm-1": "141 166 254 303 333 411 488 537 556 644 695 760 802 848 907 992 1008 1042 1260 1286 1426 1436 2974 2975 2984 3061 3065", "poses_and_their_eV_above_it_on_the_structures_mesh": [["C to 2 Al; C to 1 Al (×2)", 0.0], ["C to 2 Al; C to 1 Al (×2)", 0.05]], "structure_Å": "C1 0.00 0.00 1.65; H2 0.71 0.16 2.47; C3 -1.37 -0.36 2.12; C4 -1.75 -1.72 2.24; H5 -0.93 -2.44 2.42; H6 -2.67 -1.95 2.79; C7 -2.38 0.66 2.18; H8 -2.02 1.66 2.44; H9 -3.32 0.39 2.68; Al(s) -0.04 1.39 0.13; Al(s) 0.67 -1.20 0.14; Al(s) -2.14 -2.07 0.15; Al(s) -2.74 0.87 0.09"}, "run_times": ["a search for a fragment's poses with the learned potential PET-MAD (99 atoms): 657 s on 16 vCPUs (Intel Xeon).", "relaxations with a learned potential, and not DFT (99 atoms): 36 s on one shared H100.", "rev-vdW-DF2 relaxation of a slab, 3 runs (90 to 99 atoms): 31 to 215 s each on 16 vCPUs (AMD EPYC, Intel Xeon).", "rev-vdW-DF2 single point on a slab, with a search for lower electronic states, 3 runs (90 to 99 atoms): 43 to 768 s each on 16 vCPUs (AMD EPYC, Intel Xeon).", "r²SCAN+rVV10 single point on a slab, with a search for lower electronic states, 2 runs (90 to 99 atoms): 135 to 138 s each on 16 vCPUs (AMD EPYC).", "optB88-vdW single point on a slab, with a search for lower electronic states, 2 runs (90 to 99 atoms): 32 to 134 s each on 16 vCPUs (AMD EPYC, Intel Xeon).", "RPBE single point on a slab, with a search for lower electronic states, 2 runs (90 to 99 atoms): 35 to 42 s each on 16 vCPUs (AMD EPYC, Intel Xeon).", "rev-vdW-DF2 force constants of an adsorbate by finite differences in the DFT code, 2 runs (99 atoms): 404 to 464 s each on 16 vCPUs (Intel Xeon)."]}